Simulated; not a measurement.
{"formula": "AgZrTiS4", "space_group": "Imm2", "property": "Bader charges", "method": {"name": "r²SCAN, with Bader's analysis of the density", "program": "our DFT code", "known_error": "In our tests on over 100 crystals, our DFT code's and VASP's mean charges of an element differed by 0.01 e in the median, and by about 0.3 e at most, in perchlorates, where our DFT code's match a calculation with all the electrons."}, "notes": ["A Bader charge is not an oxidation state: in a salt it's usually smaller, and in an alloy it also counts how the atoms share the space.", "Our own script averages the atoms' charges, and gives any maximum of the density on a bond between two like atoms of a non-metal or metalloid to those atoms.", "Electrons between the atoms, as in an electride, count as an atom's unless the density has a maximum there.", "The remaining notes are on the crystal's structure and ground state.", "Without a U, r²SCAN can turn an insulating sulfide or selenide with moments into a metal, as r²SCAN did GaV₄S₈ in our tests, though most such metals had no gap in HSE06 either.", "r²SCAN can give a metal moments that are too large, or that the real one lacks, and can choose the wrong order."], "caution": "The crystal's structure or ground state is in some doubt; see the notes after the results.", "structure": {"cell": {"a": 7.333, "b": 7.622, "c": 10.451}, "sites": [["Ag", "2a", 0, 0, 0], ["Ag", "2b", 0, 0.5, 0.2794], ["Zr", "4d", 0, 0.2488, 0.6239], ["Ti", "4c", 0.2686, 0, 0.3829], ["S", "4c", 0.2399, 0, 0.6204], ["S", "4c", 0.2668, 0, 0.144], ["S", "4d", 0, 0.2115, 0.3838], ["S", "4d", 0, 0.2712, 0.8731]], "relaxed_in": "r²SCAN", "starting_structure": "a calculated one from the Alexandria database"}, "values": {"mean_charges_e": {"Ag": 0.49, "Zr": 2.17, "Ti": 1.76, "S": -1.1}, "mean_basin_volumes_Å3": {"Ag": 21.1, "Zr": 12.8, "Ti": 9.7, "S": 25.6}}, "ground_state": {"method": "r²SCAN", "program": "our DFT code", "energy_above_hull_meV_per_atom": 30, "magnetic_order": "ferromagnetic", "kind_of_order_is_decided_in_this_method": false}, "notes_on_the_results": {"notes": ["The remaining notes are on the crystal's structure and ground state.", "The crystal's relaxation began in space group Imma with 14 atoms in the primitive cell, and didn't keep that symmetry.", "The magnetic order is undecided, since the lowest states are too close to rank with confidence."]}, "run_times": {"this_property": ["Our DFT code, r²SCAN single point with Bader charges (28 atoms, 192 k-points, spin-polarised): 4.4 min on 16 vCPUs (AMD EPYC)."]}}